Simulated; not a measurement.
{"formula": "Sr2Pt", "space_group": "C2/m", "property": "Bader charges", "method": {"name": "r²SCAN+rVV10, with Bader's analysis of the density", "program": "our DFT code", "known_error": "In our tests on over 100 crystals, our DFT code's and VASP's mean charges of an element differed by 0.01 e in the median, and by about 0.3 e at most, in perchlorates, where our DFT code's match a calculation with all the electrons."}, "notes": ["Sites are numbered by element in the order of the structure's list, and are given only where an element's atoms differ by 0.05 e or more.", "A Bader charge is not an oxidation state: in a salt it's usually smaller, and in an alloy it also counts how the atoms share the space.", "Our own script averages the atoms' charges, and gives any maximum of the density on a bond between two like atoms of a non-metal or metalloid to those atoms.", "Electrons between the atoms, as in an electride, count as an atom's unless the density has a maximum there.", "The values leave out spin–orbit coupling."], "caution": "The crystal's structure or ground state is in some doubt; see the notes after the results.", "values": {"mean_charges_e": {"Sr": 0.98, "Pt": -1.95}, "charges_of_unlike_sites_e": {"Sr1": 1.09, "Sr2": 0.86}, "mean_basin_volumes_Å3": {"Sr": 31.1, "Pt": 42.8}}, "structure": {"cell": {"a": 14.14, "b": 4.138, "c": 9.198, "beta": 128.75}, "sites": [["Sr", "4i", 0.0727, 0, 0.3871], ["Sr", "4i", 0.3155, 0, 0.9108], ["Pt", "4i", 0.3889, 0, 0.3144]], "relaxed_in": "r²SCAN+rVV10", "starting_structure": "a calculated one from the Alexandria database"}, "ground_state": {"method": "r²SCAN+rVV10", "program": "our DFT code", "energy_above_hull_meV_per_atom": 28, "magnetic_order": "none"}, "notes_on_the_results": {"notes": ["The remaining notes are on the crystal's structure and ground state.", "Another structure of this formula, one from Alexandria in space group Fm-3m, lies 27 meV per atom below the crystal."]}, "run_times": {"this_property": ["Our DFT code, r²SCAN+rVV10 single point with Bader charges (6 atoms, 432 k-points): 13 s on 16 vCPUs (Intel Xeon)."]}}